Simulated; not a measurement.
{"formula": "HfCuP2", "space_group": "P4/nmm", "property": "Bader charges", "method": {"name": "r²SCAN, with Bader's analysis of the density", "program": "our DFT code", "known_error": "In our tests on over 100 crystals, our DFT code's and VASP's mean charges of an element differed by 0.01 e in the median, and by about 0.3 e at most, in perchlorates, where our DFT code's match a calculation with all the electrons."}, "notes": ["Sites are numbered by element in the order of the structure's list, and are given only where an element's atoms differ by 0.05 e or more.", "A Bader charge is not an oxidation state: in a salt it's usually smaller, and in an alloy it also counts how the atoms share the space.", "Our own script averages the atoms' charges, and gives any maximum of the density on a bond between two like atoms of a non-metal or metalloid to those atoms.", "Electrons between the atoms, as in an electride, count as an atom's unless the density has a maximum there.", "The values leave out spin–orbit coupling."], "values": {"mean_charges_e": {"Hf": 1.81, "Cu": 0.19, "P": -1.0}, "charges_of_unlike_sites_e": {"P1": -0.73, "P2": -1.26}, "mean_basin_volumes_Å3": {"Hf": 12.6, "Cu": 11.2, "P": 17.6}}, "structure": {"origin_choice": 2, "cell": {"a": 3.572, "c": 9.265}, "sites": [["Hf", "2c", 0.25, 0.25, 0.2849], ["Cu", "2a", 0.75, 0.25, 0], ["P", "2b", 0.75, 0.25, 0.5], ["P", "2c", 0.25, 0.25, 0.8243]], "relaxed_in": "r²SCAN", "starting_structure": "a calculated one from the Alexandria database"}, "ground_state": {"method": "r²SCAN", "program": "our DFT code", "energy_above_hull_meV_per_atom": 68, "magnetic_order": "none"}, "run_times": {"this_property": ["Our DFT code, r²SCAN single point with Bader charges (8 atoms, 726 k-points): 20 s on 4 vCPUs (AMD EPYC)."]}}